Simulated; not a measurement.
{"formula": "Tl2Te", "space_group": "C2/c", "property": "a structure, formation energy and energy above competing phases from up to four learned potentials", "method": {"name": "a look by learned potentials, starting from the crystal as relaxed in r²SCAN+rVV10", "program": "UPET 0.3.1; MACE 0.3.16; ASE 3.30", "run_in": "the learned potential PET-MAD", "as_run": ["Learned potentials relaxed the crystal again, with its symmetry kept, so the structure and all values here come from their relaxations and not from DFT's. They give no moments and no gap. This is PET-MAD's structure."], "in_general": "Up to four learned potentials, and not DFT, relax the crystal, its elements and its likeliest competing phases: PET-MAD 1.6 and PET-OMATPES, which learned r²SCAN, and PET-OMat and MACE-MPA-0, which learned PBE. The first that suits it gives the values. None has dispersion or tells magnetic orders apart. For nine in ten dense, nonmagnetic crystals, volume was within 1% of r²SCAN's, and energy above competing phases within 25 meV per atom. ASE relaxes each structure, and our own scripts compare their energies. A gas is taken as a solid, with a fixed correction to r²SCAN's gas in the potentials that learned that functional."}, "notes": ["potential | learned from | space group | volume (Å³ per atom) | formation energy (eV per atom) | height above the lowest mixture (meV per atom) | height above the formula's lowest other listed structure (meV per atom)", "Fixed settings of the potentials' relaxations of a crystal and its competing phases, unless a run says otherwise: BFGS moves the atoms and the cell together, in steps of up to 0.15 Å, until the forces are under 0.003 eV/Å or ten energies in a row lie within 0.04 meV per atom. It stops after 300 steps, or fewer in a cell of over 20 atoms, and has then settled only if its energy moved by under 2 meV per atom in the last fifth of those steps."], "structure": {"cell": {"a": 15.772, "b": 9.006, "c": 31.335, "beta": 100.61}, "sites": [["Tl", "8f", 0.0074, 0.2342, 0.1447], ["Tl", "8f", 0.0407, 0.2641, 0.8083], ["Tl", "8f", 0.0853, 0.0987, 0.5867], ["Tl", "8f", 0.0845, 0.4141, 0.93], ["Tl", "8f", 0.105, 0.4374, 0.2398], ["Tl", "8f", 0.1343, 0.4725, 0.0374], ["Tl", "8f", 0.1424, 0.0768, 0.0005], ["Tl", "8f", 0.1471, 0.0488, 0.6962], ["Tl", "8f", 0.1971, 0.0941, 0.3126], ["Tl", "8f", 0.2113, 0.2357, 0.438], ["Tl", "8f", 0.2201, 0.2353, 0.1209], ["Te", "4e", 0, 0.0975, 0.25], ["Te", "8f", 0.0332, 0.2447, 0.4838], ["Te", "8f", 0.1001, 0.4187, 0.6286], ["Te", "8f", 0.1132, 0.0682, 0.895], ["Te", "8f", 0.1603, 0.4288, 0.3522], ["Te", "8f", 0.2326, 0.2538, 0.7741]], "relaxed_in": "r²SCAN+rVV10", "starting_structure": "a measured one from the Crystallography Open Database"}, "values": {"volume_in_a_learned_potential_at_its_own_relaxed_structure_in_Å³_per_atom": 34.98, "formation_energy_in_a_learned_potential_at_its_own_relaxed_structures_in_eV_per_atom": -0.392, "energy_above_competing_phases_in_a_learned_potential_at_its_own_relaxed_structures_in_meV_per_atom": -41}, "notes_on_the_results": {"notes": ["Learned potentials relaxed the crystal again, with its symmetry kept, so the structure and all values here come from their relaxations and not from DFT's. They give no moments and no gap. This is PET-MAD's structure.", "Relaxed Tl₂Te: space group C2/c, 66 atoms in the primitive cell, 34.98 Å³ per atom, 8.49 g/cm³", "{\"group\": \"C2/c\", \"cell\": {\"a\": 16.064, \"b\": 9.168, \"c\": 31.79, \"beta\": 99.53}, \"sites\": [[\"Tl\", \"8f\", 0.0103, 0.2277, 0.1471], [\"Tl\", \"8f\", 0.0401, 0.2686, 0.8075], [\"Tl\", \"8f\", 0.0881, 0.1116, 0.5871], [\"Tl\", \"8f\", 0.0798, 0.4214, 0.9278], [\"Tl\", \"8f\", 0.1066, 0.4279, 0.2416], [\"Tl\", \"8f\", 0.1333, 0.4681, 0.036], [\"Tl\", \"8f\", 0.1324, 0.0742, -0.0022], [\"Tl\", \"8f\", 0.1491, 0.0542, 0.6973], [\"Tl\", \"8f\", 0.1975, 0.0881, 0.3121], [\"Tl\", \"8f\", 0.2082, 0.221, 0.4336], [\"Tl\", \"8f\", 0.226, 0.2275, 0.122], [\"Te\", \"4e\", 0, 0.0895, 0.25], [\"Te\", \"8f\", 0.0362, 0.2476, 0.485], [\"Te\", \"8f\", 0.103, 0.4267, 0.6277], [\"Te\", \"8f\", 0.1081, 0.0749, 0.893], [\"Te\", \"8f\", 0.1554, 0.4198, 0.3507], [\"Te\", \"8f\", 0.2324, 0.2596, 0.7746]]}", "Neighbours: Tl1 has 4 Te at 3.20 to 3.60 Å and 3 Tl (1 at 3.61, 1 at 3.64 and 1 at 3.68 Å) [TlTe₄, with angles of 84 to 149°; 1 more Te at 4.15 Å]. Tl2 and Tl5 have 5 Te at 3.22 to 3.85 Å and 4 Tl at 3.55 to 3.81 Å. Tl3 has 3 Te (1 at 3.16, 1 at 3.33 and 1 at 3.45 Å) and 6 Tl at 3.48 to 3.96 Å. Tl4 has 4 Te at 3.16 to 3.67 Å and 1 Tl at 3.43 Å [TlTe₄, with angles of 90 to 168°; 1 more Te at 3.93 Å]. Tl6 has 3 Te (1 at 3.18, 1 at 3.32 and 1 at 3.37 Å) and 3 Tl (1 at 3.43, 1 at 3.46 and 1 at 3.63 Å). Tl7 and Tl10 have 3 Te at 3.20 to 3.44 Å and 4 Tl at 3.46 to 3.90 Å [more Te from 4.10 Å]. Tl8 has 4 Te at 3.21 to 3.72 Å and 3 Tl (1 at 3.52, 1 at 3.60 and 1 at 3.61 Å) [TlTe₄, all to one side, with angles of 71 to 159°; 1 more Te at 4.07 Å]. Tl9 has 6 Te at 3.39 to 3.48 Å [TlTe₆ octahedron, angles 86 to 94°]. Tl11 has 4 Te at 3.24 to 3.76 Å and 2 Tl at 3.63 and 3.68 Å [TlTe₄, all to one side, with angles of 76 to 163°]. Te1 has 10 Tl at 3.41 to 3.76 Å. Te2 has 7 Tl at 3.26 to 3.67 Å. Te3 has 8 Tl at 3.16 to 3.85 Å. Te4 and Te6 have 8 Tl at 3.21 to 3.56 Å. Te5 has 8 Tl at 3.20 to 3.72 Å.", "PET-MAD | r²SCAN | C2/c | 34.98 | −0.392 | −41 | 0", "PET-OMATPES | r²SCAN | C2/c | 34.73 | −0.380 | −45 | −7", "PET-OMat | PBE | C2/c | 36.34 | −0.320 | −42 | −10", "MACE-MPA-0 | PBE | C2/c | 36.50 | −0.318 | −37 | −7", "Each potential's energies are on its own scale. It relaxed the elements too, and the listed phases that were likeliest to compete: 7 compounds of other formulas and 2 other structures of this formula. In PET-MAD the energy above these competing phases is −41 meV per atom, which is the height above the mixture. The crystal lies within 5 meV per atom of the lowest other listed structure in that potential, which counts as a tie.", "In each potential, the lowest mixture is 67% Tl₅Te₃ (space group I4/mcm) and 33% Tl₃Te (from Alexandria, space group Pm-3m), by atoms. In PET-MAD, the formula's lowest other listed structure is Tl₂Te (structure by analogy, space group P-3m1, relaxed from P3). In PET-OMATPES, it is Tl₂Te (structure by analogy, space group P-3, relaxed from P3). In PET-OMat, it is Tl₂Te (structure by analogy, space group P3). In MACE-MPA-0, it is Tl₂Te (structure by analogy, space group P31m, relaxed from P3).", "Relaxing the crystal took 41 steps in PET-MAD, 23 steps in PET-OMATPES (from PET-MAD's result), 53 steps in PET-OMat and 54 steps in MACE-MPA-0."]}, "run_times": {"this_calculation": ["The learned potentials MACE-MPA-0, PET-MAD, PET-OMat and PET-OMATPES, relaxation in each, 14 runs: from 17 s (4 atoms) to 1.8 min (66 atoms) on 4 vCPUs, summing to 11 min."]}}